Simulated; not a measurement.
{"formula": "Tl2TeI2Cl4", "space_group": "I4/m", "property": "orbital make-up of the electronic states", "method": {"name": "r²SCAN+rVV10, with Löwdin's projections of the states", "program": "our DFT code", "known_error": "In our tests on 61 crystals, our DFT code and VASP agreed within 0.05 eV on a centre and 1 point on a share nine times in ten, but another choice of orbitals often changes a share by 10 to 60% of itself, and typically moves a centre by 0.1 eV, or by 0.3 for an early metal's d and 0.7 for a metal's p."}, "notes": ["Our DFT code projects the states on free atoms' orbitals, made orthogonal by Löwdin's method, and our own script averages over energy, so counts and shares are approximate.", "A shell's centre is the mean energy of the middle 80% of its filled states, over all its element's atoms, and its marks are the means around their 10% and 90% points. Its count includes its share of the bonds, so a formally empty shell has one too.", "Energies are from the valence-band top, and states are counted down to −17 eV. A shell may have gaps between its marks, so its centre is a mean and needn't be a level. Weight in a distant band can pull a mark far out, and the centre too.", "The shares of the highest filled and the lowest empty state are means over any states that are degenerate with them. Those within 0.3 eV can differ, since a flatter band nearby can outweigh that state.", "The rest of the states lies in shells that aren't named, such as most elements' outer s, or in no orbital, as between the atoms.", "These states are calculated without spin–orbit coupling, which would split I 5p, Te 5p and Tl 6p.", "The remaining notes are on the crystal's structure and ground state.", "Without spin–orbit coupling, the gap in r²SCAN+rVV10 of a halide of Tl or Pb is typically about 10% too narrow."], "structure": {"cell": {"a": 7.208, "c": 11.088}, "sites": [["Tl", "4d", 0, 0.5, 0.25], ["Te", "2a", 0, 0, 0], ["I", "4e", 0, 0, 0.2657], ["Cl", "8h", 0.1764, 0.3064, 0]], "relaxed_in": "r²SCAN+rVV10", "starting_structure": "a calculated one, made by putting other elements into a structure from the Materials Project or the Crystallography Open Database and relaxing it with the learned potential PET-OMat"}, "values": {"filled_shells": {"Tl 6s": {"electrons_per_atom": 2.0, "centre_eV": -3.77, "lower_mark_eV": -4.9, "upper_mark_eV": -0.9}, "Tl 6p": {"electrons_per_atom": 0.8, "centre_eV": null, "lower_mark_eV": null, "upper_mark_eV": -1.2}, "Te 5s": {"electrons_per_atom": 2.0, "centre_eV": -10.93, "lower_mark_eV": -15.8, "upper_mark_eV": -1.2}, "Te 5p": {"electrons_per_atom": 2.8, "centre_eV": null, "lower_mark_eV": null, "upper_mark_eV": -3.8}, "I 5p": {"electrons_per_atom": 5.1, "centre_eV": -1.56, "lower_mark_eV": -4.1, "upper_mark_eV": -0.5}, "Cl 3p": {"electrons_per_atom": 5.4, "centre_eV": -2.43, "lower_mark_eV": -4.9, "upper_mark_eV": -1.2}}, "shares_within_0.3_eV_of_the_valence_band_top_percent": {"I 5p": 46, "Cl 3p": 36, "Te 5s": 13, "Tl 6s": 3, "Tl 6p": 1, "the rest": 1}, "shares_within_0.3_eV_of_the_conduction_band_bottom_percent": {"Te 5p": 46, "I 5p": 40, "Cl 3p": 5, "Tl 6p": 3, "the rest": 6}, "shares_of_the_highest_filled_state_percent": {"I 5p": 44, "Cl 3p": 40, "Te 5s": 15, "Tl 6p": 1, "the rest": 1}, "shares_of_the_lowest_empty_state_percent": {"Te 5p": 48, "I 5p": 33, "Cl 3p": 9, "Tl 6p": 3, "the rest": 7}}, "ground_state": {"method": "r²SCAN+rVV10", "program": "our DFT code", "energy_above_hull_meV_per_atom": 8, "magnetic_order": "none"}, "notes_on_the_results": {"notes": ["Part of Tl 6p lies far down, among the s bands, which pull its lower mark down to −14.4 eV, and can pull its centre too, which comes out at −4.45 eV, so neither is given as a value.", "Part of Te 5p lies far down, among the s bands, which pull its lower mark down to −13.1 eV, and can pull its centre too, which comes out at −5.48 eV, so neither is given as a value."]}, "run_times": {"this_property": ["Our DFT code, r²SCAN+rVV10 single point with density of states (9 atoms, 5×5×5 k-mesh, 10×10×10 k-mesh for the density of states): 30 s on 16 vCPUs (Intel Xeon)."]}}